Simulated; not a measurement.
{"material": "amorphous Al₀.₈Sc₀.₂O₁.₅ on Ge", "family": "amorphous insulators on silicon, germanium and other cubic channels", "design": {"channel": "Ge", "host": "Al", "guest": "Sc", "share": 0.2, "nitrogen": 0}, "what": "one cell of amorphous Al₀.₈Sc₀.₂O₁.₅", "formula": "Al40Sc10O75", "method": "Quenched from the melt with the learned potential PET-MAD, which also gave the vibrations, and relaxed with its cell in r²SCAN (our DFT code). The gap with vibrations is from one snapshot, so its difference from the gap at rest is noisy. A gap is at Γ. It passes over one filled level for every 20 anions, and up to as many empty ones that are spread over fewer than ten atoms. The number of empty levels that are passed over is 2 in r²SCAN, 0 in HSE06, and in dielectric-dependent PBE0 0 at rest and 0 in the snapshot. So those four gaps may not all end on the same level. With no empty level passed over in each, and the same filled ones, the gaps would be 4.55, 5.71, 7.22 and 7.04 eV. Our DFT code is version 0.2.0, and VASP is version 6.6.1, in our patched build r10. PET-MAD gives forces in two ways, as the gradient of its energy and by a quicker direct prediction, which needn't agree with it. This cell was quenched with the gradient, and the glasses in the method's own check against measurements with the direct forces. The optical permittivity is from r²SCAN in VASP.", "check_against_measurements": {"summary": "This method failed its check, against internal photoemission from one group on 12 channels and photoemission from seven groups on silicon. Between channels, a change in the insulator's conduction edge over the channel's valence edge was 0.68 eV off (root mean square), where 0.5 was allowed and predicting no change gives 0.70. A change of insulator was 0.69 eV off for electrons, against 0.64, and 0.87 for holes, against 0.92. Without silica, both were about twice as far off as predicting no change. Against internal photoemission, the conduction edges of insulators other than silica lay 0.5 eV too low on silicon, on average, and 0.5 eV too high on germanium. Barriers for holes were 0.7 eV too high on average, and Al₂O₃'s and HfO₂'s on silicon 0.9 to 2.3 eV too high. Nine of the alloy channels weren't compared, SiGe among them. The channel's gap, which the barrier for electrons subtracts, is unchecked, as are the density, the permittivity and the bonds.", "properties": {}}, "caveats": ["By our own rule, a cell is partly crystallised if its cations' strongest Bragg peak is over half a perfect crystal's. Glassy ones have 0.15 to 0.4 of it, and some lie between.", "The hybrid's gaps of these glasses can miss those of real films by about 2 eV either way. Silica's is 9.9 eV against a measured 8.9 (Afanas'ev and Stesmans, 2000)."], "quench_ps": 13.8, "partly_crystallised": false, "density_g_cm3": 3.2, "optical_permittivity_zz": 3.06, "gap_ev": {"r2scan": 4.898, "hse06": 5.707, "dielectric_dependent_pbe0": 7.224, "dielectric_dependent_pbe0_with_vibrations": 7.038}, "cations": {"Al": {"anions_around": 4.45, "median_bond_angstrom": 1.806}, "Sc": {"anions_around": 6.3, "median_bond_angstrom": 2.123}}, "largest_force_left_ev_angstrom": 0.046, "structure_from_learned_potential": {"lattice_angstrom": [[11.218, 0.0, 0.0], [0.0, 11.218, 0.0], [0.0, 0.0, 11.218]], "sites_fractional": [["Al", 0.7478, 0.7912, 0.6915], ["O", 0.9242, 0.9133, 0.3784], ["O", 0.9496, 0.6219, 0.8308], ["O", 0.6341, 0.9572, 0.2143], ["Al", 0.8953, 0.2167, 0.1019], ["Al", 0.2968, 0.5505, 0.5509], ["O", 0.6546, 0.595, 0.4823], ["Sc", 0.741, 0.2124, 0.5406], ["Al", 0.5124, 0.3612, 0.537], ["Al", 0.0391, 0.112, 0.5675], ["Al", 0.4647, 0.9647, 0.2493], ["O", 0.0085, 0.4206, 0.7308], ["O", 0.0032, 0.4311, 0.0174], ["O", 0.8884, 0.0963, 0.5546], ["O", 0.2868, 0.4186, 0.0808], ["Al", 0.3536, 0.807, 0.4102], ["Al", 0.2668, 0.7951, 0.1298], ["O", 0.7606, 0.5533, 0.0458], ["Al", 0.7164, 0.0779, 0.2759], ["Al", 0.4814, 0.5084, 0.7634], ["O", 0.2904, 0.0941, 0.5174], ["Al", 0.9868, 0.7944, 0.0707], ["O", 0.6324, 0.1959, 0.2187], ["O", 0.8617, 0.1196, 0.2292], ["O", 0.197, 0.5796, 0.9181], ["O", 0.8855, 0.3082, 0.3862], ["O", 0.7786, 0.417, 0.8584], ["Sc", 0.5234, 0.7429, 0.9395], ["O", 0.9993, 0.1307, 0.0065], ["O", 0.6069, 0.7286, 0.1017], ["Sc", 0.8927, 0.7131, 0.3976], ["O", 0.5731, 0.5981, 0.8528], ["O", 0.2612, 0.6635, 0.4299], ["Al", 0.3147, 0.3028, 0.8148], ["O", 0.4211, 0.8167, 0.8083], ["O", 0.5828, 0.5158, 0.2613], ["O", 0.1674, 0.2827, 0.8779], ["O", 0.1351, 0.7835, 0.7311], ["O", 0.6017, 0.4009, 0.07], ["Al", 0.0526, 0.1681, 0.8511], ["Al", 0.603, 0.5662, 0.1123], ["O", 0.4689, 0.9513, 0.4114], ["O", 0.219, 0.1397, 0.0659], ["Sc", 0.1437, 0.3176, 0.0599], ["Al", 0.1534, 0.6232, 0.3143], ["Al", 0.2947, 0.5773, 0.0505], ["Sc", 0.2544, 0.0621, 0.6949], ["Al", 0.828, 0.9677, 0.4865], ["Al", 0.0623, 0.8943, 0.3145], ["Al", 0.6405, 0.7566, 0.4687], ["O", 0.4183, 0.474, 0.4696], ["O", 0.8696, 0.889, 0.7447], ["O", 0.1279, 0.8763, 0.1039], ["O", 0.321, 0.8314, 0.5774], ["O", 0.71, 0.7798, 0.8596], ["O", 0.2326, 0.6472, 0.1786], ["Al", 0.5261, 0.5687, 0.3949], ["O", 0.4531, 0.0128, 0.0952], ["O", 0.4905, 0.7214, 0.4094], ["Al", 0.8745, 0.3495, 0.7564], ["Al", 0.8185, 0.8846, 0.9153], ["O", 0.1482, 0.5116, 0.5869], ["O", 0.8269, 0.3652, 0.1452], ["O", 0.0922, 0.9704, 0.6151], ["O", 0.9008, 0.2005, 0.8023], ["Al", 0.0428, 0.5612, 0.9377], ["Al", 0.7365, 0.5076, 0.5831], ["O", 0.0297, 0.735, 0.5294], ["Al", 0.1404, 0.37, 0.6637], ["Al", 0.5283, 0.1408, 0.7302], ["O", 0.7256, 0.7638, 0.3284], ["O", 0.7334, 0.011, 0.9346], ["O", 0.4531, 0.5607, 0.052], ["O", 0.7695, 0.221, 0.9971], ["Sc", 0.9933, 0.6007, 0.6487], ["O", 0.6895, 0.1302, 0.6929], ["Sc", 0.7666, 0.6009, 0.8619], ["O", 0.7099, 0.0587, 0.4292], ["Al", 0.4443, 0.3937, 0.0309], ["Al", 0.3566, 0.1325, 0.1274], ["O", 0.5061, 0.2066, 0.5697], ["Sc", 0.2742, 0.71, 0.813], ["Sc", 0.5926, 0.1286, 0.0413], ["O", 0.4213, 0.4032, 0.8709], ["O", 0.0893, 0.4872, 0.3404], ["Al", 0.0293, 0.8991, 0.7783], ["O", 0.1205, 0.027, 0.8262], ["Al", 0.1035, 0.0421, 0.0921], ["Al", 0.4446, 0.0693, 0.5114], ["O", 0.0962, 0.0368, 0.251], ["Al", 0.9427, 0.4566, 0.3807], ["O", 0.8362, 0.8394, 0.0957], ["Al", 0.2159, 0.0695, 0.3754], ["O", 0.365, 0.5989, 0.6921], ["O", 0.8893, 0.5414, 0.506], ["O", 0.3576, 0.8448, 0.2459], ["O", 0.8698, 0.5537, 0.2773], ["Al", 0.1526, 0.83, 0.5638], ["O", 0.9938, 0.6411, 0.0682], ["O", 0.5947, 0.7948, 0.6236], ["Al", 0.9008, 0.5173, 0.1268], ["O", 0.4651, 0.0059, 0.6577], ["O", 0.3435, 0.0963, 0.2807], ["O", 0.0884, 0.1598, 0.4268], ["O", 0.6373, 0.3457, 0.4403], ["Al", 0.9783, 0.1963, 0.3175], ["O", 0.0321, 0.2639, 0.1882], ["O", 0.5737, 0.4438, 0.6553], ["O", 0.5866, 0.18, 0.8725], ["Al", 0.7067, 0.8176, 0.1841], ["O", 0.7791, 0.6292, 0.6823], ["O", 0.9785, 0.8625, 0.929], ["Al", 0.456, 0.8489, 0.6622], ["O", 0.0431, 0.741, 0.2852], ["O", 0.3709, 0.1622, 0.7824], ["O", 0.1098, 0.2064, 0.6701], ["O", 0.3309, 0.7439, 0.997], ["Al", 0.7416, 0.3797, 0.0057], ["O", 0.7823, 0.8237, 0.5337], ["Sc", 0.6842, 0.3594, 0.2684], ["Al", 0.7474, 0.1414, 0.8468], ["O", 0.1913, 0.9018, 0.4088], ["O", 0.7941, 0.3627, 0.6248], ["O", 0.2964, 0.3657, 0.673], ["O", 0.4428, 0.2407, 0.0641]]}, "structure_after_r2scan": {"lattice_angstrom": [[10.95, -0.048, 0.157], [-0.048, 11.291, 0.116], [0.157, 0.116, 11.457]], "sites_fractional": [["Al", 0.747, 0.7883, 0.6897], ["O", 0.9247, 0.9144, 0.3817], ["O", 0.9522, 0.6167, 0.8301], ["O", 0.6324, 0.9555, 0.217], ["Al", 0.8903, 0.2129, 0.1097], ["Al", 0.3012, 0.5651, 0.5486], ["O", 0.6597, 0.5976, 0.4823], ["Sc", 0.7383, 0.2169, 0.54], ["Al", 0.506, 0.3631, 0.5413], ["Al", 0.0394, 0.1158, 0.5605], ["Al", 0.4616, 0.9677, 0.2473], ["O", 0.012, 0.4184, 0.7276], ["O", 0.0025, 0.4332, 0.0221], ["O", 0.8857, 0.0985, 0.5481], ["O", 0.287, 0.4201, 0.0819], ["Al", 0.3551, 0.8106, 0.4104], ["Al", 0.267, 0.7949, 0.1302], ["O", 0.761, 0.5508, 0.0445], ["Al", 0.7076, 0.0758, 0.2823], ["Al", 0.4771, 0.5086, 0.7603], ["O", 0.2966, 0.0973, 0.5107], ["Al", 0.9851, 0.7974, 0.0594], ["O", 0.6223, 0.191, 0.2231], ["O", 0.8577, 0.1208, 0.2396], ["O", 0.2002, 0.5797, 0.9215], ["O", 0.886, 0.3089, 0.3929], ["O", 0.7782, 0.413, 0.8621], ["Sc", 0.5231, 0.7366, 0.939], ["O", 0.9925, 0.121, 0.016], ["O", 0.6066, 0.728, 0.1032], ["Sc", 0.8938, 0.7127, 0.4023], ["O", 0.5708, 0.5967, 0.8458], ["O", 0.2648, 0.6666, 0.4262], ["Al", 0.315, 0.2998, 0.8168], ["O", 0.4232, 0.8157, 0.8091], ["O", 0.5801, 0.5187, 0.2621], ["O", 0.1627, 0.2778, 0.8797], ["O", 0.1377, 0.7911, 0.7321], ["O", 0.5995, 0.3998, 0.0779], ["Al", 0.0464, 0.1629, 0.8676], ["Al", 0.6023, 0.5671, 0.115], ["O", 0.4649, 0.9522, 0.4078], ["O", 0.2172, 0.1398, 0.0637], ["Sc", 0.1438, 0.3182, 0.0594], ["Al", 0.1595, 0.621, 0.317], ["Al", 0.2952, 0.5794, 0.0515], ["Sc", 0.2495, 0.0776, 0.6863], ["Al", 0.8248, 0.9693, 0.4864], ["Al", 0.0673, 0.8908, 0.3243], ["Al", 0.6416, 0.7578, 0.4703], ["O", 0.4189, 0.4796, 0.4732], ["O", 0.8649, 0.8915, 0.7405], ["O", 0.1269, 0.875, 0.0935], ["O", 0.3238, 0.826, 0.5766], ["O", 0.7084, 0.7753, 0.8588], ["O", 0.2351, 0.6456, 0.1794], ["Al", 0.5311, 0.572, 0.3957], ["O", 0.4535, 0.0126, 0.0935], ["O", 0.4937, 0.7234, 0.4104], ["Al", 0.8742, 0.3484, 0.7563], ["Al", 0.8147, 0.8831, 0.9088], ["O", 0.1538, 0.5136, 0.584], ["O", 0.8232, 0.3627, 0.1499], ["O", 0.0913, 0.9755, 0.6143], ["O", 0.9012, 0.2005, 0.8064], ["Al", 0.0422, 0.563, 0.9403], ["Al", 0.7334, 0.5072, 0.5856], ["O", 0.0305, 0.7374, 0.5374], ["Al", 0.1464, 0.3718, 0.6555], ["Al", 0.529, 0.1377, 0.7299], ["O", 0.7291, 0.7668, 0.3291], ["O", 0.7321, 0.0098, 0.9314], ["O", 0.4571, 0.5616, 0.0444], ["O", 0.7679, 0.2195, 0.0038], ["Sc", 0.9937, 0.5975, 0.6482], ["O", 0.6929, 0.1279, 0.6927], ["Sc", 0.7652, 0.5961, 0.8601], ["O", 0.6998, 0.0575, 0.4341], ["Al", 0.4447, 0.394, 0.0265], ["Al", 0.3565, 0.1322, 0.1234], ["O", 0.5117, 0.2068, 0.572], ["Sc", 0.2732, 0.7123, 0.8146], ["Sc", 0.5944, 0.1276, 0.0376], ["O", 0.4201, 0.4025, 0.8707], ["O", 0.0942, 0.4846, 0.3434], ["Al", 0.0278, 0.9044, 0.7717], ["O", 0.1146, 0.0334, 0.8188], ["Al", 0.1037, 0.0382, 0.0989], ["Al", 0.4541, 0.0681, 0.5095], ["O", 0.1091, 0.0241, 0.251], ["Al", 0.9426, 0.4574, 0.3825], ["O", 0.8347, 0.8418, 0.0927], ["Al", 0.2217, 0.0678, 0.3736], ["O", 0.363, 0.6024, 0.6919], ["O", 0.8915, 0.5406, 0.5063], ["O", 0.3543, 0.8454, 0.2458], ["O", 0.8711, 0.5514, 0.2782], ["Al", 0.1541, 0.8346, 0.5687], ["O", 0.9931, 0.6444, 0.0667], ["O", 0.5931, 0.791, 0.6239], ["Al", 0.8996, 0.5181, 0.1303], ["O", 0.4661, 0.0053, 0.6546], ["O", 0.3481, 0.098, 0.2745], ["O", 0.0896, 0.1552, 0.4179], ["O", 0.6336, 0.3497, 0.4398], ["Al", 0.9751, 0.2009, 0.3208], ["O", 0.0315, 0.2593, 0.1877], ["O", 0.573, 0.4463, 0.6527], ["O", 0.5869, 0.1783, 0.8698], ["Al", 0.7051, 0.8169, 0.1857], ["O", 0.7811, 0.6268, 0.6827], ["O", 0.9761, 0.8595, 0.9187], ["Al", 0.454, 0.8491, 0.6637], ["O", 0.0506, 0.7398, 0.2961], ["O", 0.3704, 0.1604, 0.7824], ["O", 0.1165, 0.2135, 0.6495], ["O", 0.3316, 0.744, 0.9987], ["Al", 0.7437, 0.3784, 0.0103], ["O", 0.7839, 0.8225, 0.5336], ["Sc", 0.6707, 0.3559, 0.2663], ["Al", 0.7469, 0.1386, 0.8427], ["O", 0.1958, 0.9033, 0.4164], ["O", 0.7923, 0.3621, 0.6284], ["O", 0.3046, 0.3636, 0.6767], ["O", 0.4429, 0.2401, 0.0553]]}, "run_times": ["r²SCAN and HSE06 on the channel's crystal in our DFT code (8 atoms): 44 s on 16 vCPUs (Intel Xeon).", "melt and quench of the insulator on the channel with PET-MAD, 10 runs (254 atoms): 588 to 1,617 s each on 16 vCPUs (AMD EPYC, Intel Xeon).", "r²SCAN relaxation of the stack in our DFT code, 10 runs (254 atoms): 289 to 778 s each on 16 vCPUs (AMD EPYC, Intel Xeon).", "melt, quench and vibrations of the glass with PET-MAD, on its energy's gradient, 6 runs (125 atoms): 2,497 to 2,616 s each on 4 vCPUs (Intel Xeon).", "r²SCAN relaxation of the glass in our DFT code, 6 runs (125 atoms): 159 to 371 s each on 16 vCPUs (Intel Xeon).", "levels of the glass in our DFT code, once with HSE06 and twice with dielectric-dependent PBE0, 6 runs (125 atoms): 276 to 1,041 s each on 16 vCPUs (Intel Xeon)."]}